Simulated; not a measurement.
{"formula": "Sr2ZnBiP", "space_group": "P2_1/m", "property": "point defect", "of": {"defect": "Li on Zn's site"}, "method": {"name": "HSE06 supercell at one k-point, with the atoms held where r²SCAN+rVV10 left them after a search in PBEsol, and corrected for its size", "program": "VASP 6.6.1, with our DFT code for the band gap and the permittivities, and pydefect 0.10.1 for the correction"}, "notes": ["Charges from +1 to −1 were calculated, in a supercell of 50 atoms whose images lie 11.2 Å apart. There, at one mean-value k-point, away from Γ, VASP relaxed ten defect structures with PBEsol, and then, with r²SCAN+rVV10, the best at each charge that the defect held. A relaxation stops, often at its first step in the second functional, once it is predicted to gain under 4 meV more in the first or 8 meV in the second, and that gain is counted. One that runs out of steps may have up to 50 meV left. The size correction (after Kumagai and Oba) uses a static permittivity of 13 to 20 by axis.", "Only the nearest neighbours are listed, so longer bonds may be left out.", "A shallow level's depth isn't the hybrid's own, since the model takes its mass and permittivity from the study in r²SCAN.", "The remaining notes are on the crystal's structure and ground state.", "Without spin–orbit coupling, the gap in r²SCAN+rVV10 of a compound of Pb, Bi or Po can be far wider than the real one, as it is in PbTe and Bi₂Te₃.", "With spin–orbit coupling a gap in r²SCAN+rVV10 is usually too narrow, so it needn't be nearer the real one than the gap without."], "caution": "Some of these results are doubtful; see the notes after them.", "structure": {"cell": {"a": 7.585, "b": 4.484, "c": 9.378, "beta": 106.74}, "sites": [["Sr", "2e", 0.1946, 0.25, 0.3932], ["Sr", "2e", 0.2259, 0.25, 0.9733], ["Zn", "2e", 0.5191, 0.25, 0.74], ["Bi", "2e", 0.6938, 0.25, 0.3014], ["P", "2e", 0.8286, 0.25, 0.8235]], "relaxed_in": "r²SCAN+rVV10", "starting_structure": "a calculated one from the Alexandria database"}, "values": {"host_band_gap_eV": 0.84, "stable_charges": [0, -1], "transition_levels": [{"charges": "0/-1", "above_valence_band_eV": 0.0, "below_conduction_band_eV": 0.84, "kind": "shallow acceptor"}]}, "ground_state": {"method": "r²SCAN+rVV10", "program": "our DFT code", "energy_above_hull_meV_per_atom": 3, "magnetic_order": "none"}, "notes_on_the_results": {"notes": ["VASP then ran HSE06 on two of the defect's structures and on the perfect cell, with the atoms held. Those are the states that were stable in r²SCAN or might become so, and the hybrid hasn't tested any other charge. The valence-band top is the perfect cell's highest level, moved by r²SCAN's step from its k-point to the true top, and the gap of 0.8 eV is HSE06's by our DFT code. These values leave out spin–orbit coupling, which narrows the ground state's gap by 0.14 eV.", "As the Fermi level rises through the gap, the defect's charge goes from 0 to −1. (0/−1) is shallow: no deeper state of its hole was found, and a hydrogen-like model with a calculated band mass of 0.16 free-electron masses binds it by under 0.01 eV. No positive state was found to be stable in the gap.", "Counting from the valence-band top, the study from r²SCAN+rVV10's energies, in the same gap, has (0/−1) shallow, under 0.01 eV from the valence-band top by a hydrogen-like model.", "At a charge of −1, it has 1 P at 2.31 Å and 2 Bi at 2.76 Å, where Zn had 1 P at 2.25 Å and 2 Bi at 2.73 Å.", "In HSE06 some of the charge is in a band at a charge of 0, so that state is left out.", "These further numbers aren't settled. A state at a charge of 0 isn't counted, since some of the charge is in a band. If it is counted, then by HSE06's own states, at 0 and −1, (0/−1) lies 0.25 eV inside the valence band. The energy of so spread a hole depends on the cell. At its one k-point, the perfect crystal's highest filled level lies 0.49 eV below the valence-band top, and the hole gains up to 0.09 eV by exchange with itself."], "on_the_method": {"known_error": "Only two deep acceptors' levels were checked, which were 0.06 and 0.13 eV deeper than measured."}}, "run_times": {"this_property": ["Our DFT code, r²SCAN single point, 2 runs (10 atoms): 10 s (36 k-points) and 22 s (120 k-points) on 4 vCPUs (AMD EPYC).", "Our DFT code, r²SCAN single point with band energies (10 atoms, 72 k-points, bands at 134 k-points): 13 s on 16 vCPUs (AMD EPYC).", "Our DFT code, r²SCAN single point with band energies, 2 runs (10 atoms, 72 k-points): 16 s (bands at 16 k-points) and 16 s (bands at 15 k-points) on 4 vCPUs (AMD EPYC).", "Our DFT code, HSE06 single point with band energies (10 atoms, 50 k-points, bands at 1 k-point): 1.7 min on 16 vCPUs (AMD EPYC).", "Our DFT code, r²SCAN single point with band energies (10 atoms, 72 k-points, bands at 4 k-points): 19 s on 4 vCPUs (Intel Xeon).", "Our DFT code, r²SCAN DFPT Γ-point phonons, permittivity and Born charges with their ground state (10 atoms, 120 k-points, further k-points of its own for the field's response): 1.9 min on 16 vCPUs (AMD EPYC).", "pydefect, finite-size charge corrections, 10 runs: 2 s each on 4 vCPUs, summing to 20 s.", "Its runs, timed or not, include those on the perfect crystal, and the semilocal search for the defect's structures."]}}